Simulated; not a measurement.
{"material": "amorphous SiO₂/largely crystalline HfO₂ with an oxide layer of 75% Mo and 25% Ta", "family": "dipole layers between amorphous silica and largely crystalline hafnia", "design": {"dopant": "Ta", "codopant": "Mo", "share": 75}, "added_cations_1e14_per_cm2": {"Mo": 5.44, "Ta": 1.81}, "method": "Learned potentials made this structure. NEP89 quenched the two films, and PET-MAD relaxed them, and then, with every mass set to 25 u, melted the middle of the stack at 5000 K, held it at 3200 K for 4.5 ps, cooled it to 1400 K in 9 ps and then to 100 K, and relaxed it. r²SCAN at 500 eV (PAW, Γ point, dipole correction) then relaxed it for up to 12 steps, towards 0.12 eV/Å. Atoms tagged 0 stayed where the potentials put them, and those tagged 2 moved as one body. The undoped stacks' and crystalline oxides' values were calculated beforehand in the DFT code, with the same PAW files. A threshold shift is the vacuum step of a blank, which is the same stack with a layer of HfO₂, less this stack's.", "check_against_measurements": "This method missed its check: for six elements, differences between mean shifts were 0.32 V off, where 0.25 was allowed and predicting no change gives 0.44. That supports a large change's direction, and not its size. The other quantities are unchecked. No measured shift was compared for Mo.", "limits": "There is no silicon channel, gate metal or fixed charge, and the layer was put at the interface by hand. The potentials have no explicit long-range electrostatics. PET-MAD's energies favour large dipoles more than r²SCAN's do, so it probably exaggerates differences between layers. The slab's free faces can set its gap. The melt's height is fixed by an assumed volume for each oxide, which the added thickness mostly repeats.", "note": "This is one small glass. Its step scatters from glass to glass by 0.6 to 1.2 V, depending on the layer, so only the mean of many is a prediction. A state's shares are as the DFT code divides it among the atoms, and another division would give other shares.", "zero_of_the_shifts": "The blank only adds HfO₂ to HfO₂, which should shift nothing, yet its vacuum step lies 0.26 ± 0.05 V from that of the stack with no layer, for an unknown cause. So the zero of these shifts is unsure by about that much, and those from the blank were mostly more negative than the measured ones.", "threshold_shift_of_all_cells_V": {"mean": -0.42, "standard_error": 0.08, "cells": 127, "mean_from_the_stack_with_no_layer": -0.156}, "r2SCAN": {"vacuum_step_hafnia_less_silica_eV": -1.085, "slab_gap_eV": 2.103, "highest_filled_state_shares": {"Si": 0.0, "O": 0.94, "Hf": 0.06, "Mo": 0.01, "Ta": 0.0}, "lowest_empty_state_shares": {"Si": 0.02, "O": 0.39, "Hf": 0.0, "Mo": 0.57, "Ta": 0.02}, "threshold_shift_V": 0.464, "largest_force_left_eV_per_angstrom": 0.07, "dopants": {"Mo": {"effective_coordination_number": 3.94, "oxygen_bond_angstrom": 1.787, "share_of_its_oxygens_on_Si": 0.33, "share_of_its_oxygens_on_Hf": 0.44}, "Ta": {"effective_coordination_number": 4.83, "oxygen_bond_angstrom": 1.928, "share_of_its_oxygens_on_Si": 0.3, "share_of_its_oxygens_on_Hf": 0.5}}, "Si_O_Si_bridges": 43, "oxygens_on_one_Si": 11, "O_O_bonds": 0}, "structure_from_the_learned_potentials": {"cell_angstrom": [10.5, 10.5, 31.0], "elements": "Si O O Si Si O O O O Si O O O Si O Si O Si O O O O Si O Si Si Si Si O O Si O O O Si Si Si Si O O O O Si O O O Si O O O O O O O O Si O O O O O O O O O Si O Si O Si O Si O O O Hf O O Hf O Hf Hf Hf O O Hf Hf O Hf O O O Hf O Hf O O O O O Hf Hf O O Hf O Hf O O O O O O Hf Hf O O Hf O O O O O Hf O Hf O O O Hf O Hf O O O Hf Hf O O Hf O O O O O O O O O Mo O O Mo O O O O Ta O O O Mo O O Ta Mo Mo O O O O Mo O O O", "tags": "0111101011101010110111000111001100110100100001010011111111011110001000012122112121212112222112111121222122111121111221221211222222122112121121211111111111111111111111111111111", "positions_angstrom": [[6.169, 8.598, 8.733], [0.412, 0.248, 11.86], [9.893, 3.139, 10.03], [9.616, 10.112, 11.152], [7.646, 5.995, 11.735], [3.147, 6.063, 6.974], [6.216, 5.609, 11.038], [7.966, 6.501, 6.231], [5.362, 7.947, 10.032], [9.23, 9.597, 13.91], [8.189, 9.218, 15.078], [3.481, 0.656, 8.394], [7.337, 6.445, 13.28], [1.668, 5.991, 7.664], [10.488, 8.616, 13.788], [1.436, 3.488, 6.365], [2.242, 9.421, 13.188], [1.866, 0.348, 12.506], [7.749, 8.847, 8.925], [2.413, 4.108, 14.377], [5.086, 1.391, 10.382], [1.542, 7.412, 11.754], [9.06, 3.06, 6.711], [9.16, 4.525, 7.355], [2.323, 1.757, 8.582], [10.138, 4.069, 11.327], [5.867, 6.788, 13.882], [1.96, 6.234, 10.725], [2.502, 4.258, 5.352], [5.231, 5.897, 5.574], [8.842, 7.892, 9.626], [8.756, 4.855, 11.619], [0.892, 1.212, 9.103], [1.892, 6.64, 9.144], [4.991, 6.7, 11.032], [3.026, 2.829, 13.649], [6.396, 6.218, 6.718], [1.332, 7.752, 13.36], [6.425, 4.864, 7.655], [9.197, 1.808, 7.744], [6.48, 8.681, 17.392], [5.918, 7.503, 7.574], [6.14, 3.351, 7.078], [2.119, 2.193, 7.029], [5.834, 2.175, 8.148], [2.935, 2.79, 9.693], [3.899, 4.96, 6.001], [3.57, 5.955, 10.836], [10.445, 3.09, 5.77], [4.702, 3.563, 6.329], [2.702, 7.466, 14.324], [2.854, 0.713, 11.308], [0.966, 4.968, 11.053], [10.292, 3.196, 12.732], [4.945, 7.214, 12.592], [3.703, 2.036, 10.933], [3.704, 3.056, 12.189], [8.989, 0.725, 10.16], [7.493, 2.953, 6.196], [5.48, 5.492, 14.79], [8.21, 7.265, 10.955], [10.012, 8.852, 10.198], [1.991, 1.57, 13.591], [9.209, 6.753, 8.562], [0.376, 6.528, 6.744], [5.028, 0.92, 8.812], [8.613, 9.762, 12.395], [9.854, 1.72, 9.226], [5.696, 10.062, 8.312], [9.309, 6.097, 7.114], [1.32, 4.409, 7.725], [4.932, 5.363, 16.307], [7.453, 10.07, 23.83], [9.658, 6.211, 21.455], [2.199, 2.335, 25.596], [5.703, 3.706, 24.121], [0.727, 1.824, 20.326], [0.552, 4.821, 16.528], [3.955, 6.29, 25.223], [3.905, 7.857, 20.562], [2.203, 3.705, 24.123], [9.522, 0.789, 19.152], [9.202, 8.956, 24.123], [8.113, 9.835, 19.087], [5.705, 5.144, 25.647], [7.09, 9.796, 20.804], [0.361, 7.901, 21.308], [7.451, 7.544, 23.639], [0.455, 6.291, 25.223], [0.45, 7.543, 23.639], [9.202, 7.586, 25.596], [0.687, 6.267, 13.925], [4.012, 9.852, 21.153], [5.704, 10.395, 25.646], [0.535, 4.656, 21.27], [5.714, 9.024, 22.104], [1.779, 6.294, 21.518], [3.16, 1.786, 17.151], [2.2, 7.585, 25.598], [9.754, 0.639, 14.311], [2.202, 8.955, 24.125], [7.454, 6.291, 25.222], [3.947, 7.543, 23.64], [6.062, 3.072, 19.308], [0.453, 1.042, 25.221], [0.453, 10.069, 23.833], [0.9, 0.578, 21.87], [9.266, 8.105, 17.414], [3.417, 8.21, 17.925], [9.304, 3.139, 15.669], [0.449, 2.293, 23.637], [9.283, 3.596, 21.997], [4.908, 5.651, 19.775], [7.622, 2.777, 21.219], [9.821, 3.786, 17.85], [9.203, 10.394, 25.647], [3.946, 2.293, 23.637], [7.635, 6.742, 21.706], [0.454, 4.82, 23.834], [2.203, 10.394, 25.647], [1.966, 9.127, 22.039], [5.7, 2.336, 25.592], [2.359, 3.779, 21.996], [3.964, 6.234, 21.633], [2.206, 5.143, 25.648], [3.953, 1.042, 25.221], [9.2, 2.336, 25.592], [3.953, 4.819, 23.833], [5.7, 7.586, 25.595], [9.203, 3.707, 24.121], [2.8, 0.96, 21.89], [7.454, 1.042, 25.22], [3.952, 10.069, 23.833], [8.326, 0.908, 21.136], [5.751, 3.493, 22.007], [5.702, 8.957, 24.122], [4.077, 2.505, 21.476], [7.448, 2.295, 23.636], [6.965, 7.645, 20.091], [5.248, 7.795, 18.878], [9.204, 5.145, 25.647], [8.862, 8.604, 21.934], [7.454, 4.822, 23.831], [3.237, 2.748, 19.623], [2.823, 10.484, 19.534], [1.221, 7.419, 16.483], [4.344, 2.261, 14.514], [4.737, 10.15, 13.219], [0.419, 2.076, 17.897], [9.274, 2.393, 14.104], [8.877, 0.461, 17.148], [5.743, 6.095, 17.513], [8.131, 9.299, 17.029], [1.039, 10.067, 17.777], [7.886, 4.692, 17.866], [5.238, 3.768, 16.75], [5.922, 1.019, 16.642], [1.697, 5.673, 15.396], [3.653, 10.084, 15.655], [0.281, 4.577, 19.361], [5.388, 0.976, 21.262], [4.667, 2.072, 16.281], [5.785, 6.176, 22.238], [0.94, 7.659, 19.335], [2.09, 1.532, 18.85], [1.644, 8.404, 17.884], [6.452, 4.72, 18.975], [8.696, 2.617, 19.309], [0.057, 9.899, 20.523], [5.405, 9.666, 19.588], [7.673, 2.445, 13.613], [3.997, 9.093, 14.308], [7.444, 4.936, 20.472], [3.379, 5.666, 16.398], [5.492, 8.033, 14.861]]}, "structure_after_r2SCAN": {"cell_angstrom": [10.5, 10.5, 31.0], "elements": "Si O O Si Si O O O O Si O O O Si O Si O Si O O O O Si O Si Si Si Si O O Si O O O Si Si Si Si O O O O Si O O O Si O O O O O O O O Si O O O O O O O O O Si O Si O Si O Si O O O Hf O O Hf O Hf Hf Hf O O Hf Hf O Hf O O O Hf O Hf O O O O O Hf Hf O O Hf O Hf O O O O O O Hf Hf O O Hf O O O O O Hf O Hf O O O Hf O Hf O O O Hf Hf O O Hf O O O O O O O O O Mo O O Mo O O O O Ta O O O Mo O O Ta Mo Mo O O O O Mo O O O", "tags": "0111101011101010110111000111001100110100100001010011111111011110001000012122112121212112222112111121222122111121111221221211222222122112121121211111111111111111111111111111111", "positions_angstrom": [[6.169, 8.598, 8.733], [0.551, 0.19, 11.828], [9.949, 3.151, 9.984], [9.731, 10.088, 11.137], [7.778, 5.959, 11.665], [3.147, 6.063, 6.974], [6.375, 5.564, 10.917], [7.966, 6.501, 6.231], [5.419, 7.919, 10.046], [9.452, 9.496, 13.885], [8.437, 9.081, 15.053], [3.481, 0.656, 8.394], [7.479, 6.339, 13.219], [1.668, 5.991, 7.664], [10.721, 8.534, 13.753], [1.436, 3.488, 6.365], [2.451, 9.423, 13.168], [1.997, 0.325, 12.491], [7.749, 8.847, 8.925], [2.67, 4.018, 14.422], [5.138, 1.421, 10.362], [1.781, 7.367, 11.754], [9.06, 3.06, 6.711], [9.16, 4.525, 7.355], [2.323, 1.757, 8.582], [10.268, 4.038, 11.295], [6.018, 6.621, 13.842], [2.092, 6.186, 10.696], [2.502, 4.258, 5.352], [5.231, 5.897, 5.574], [8.873, 7.916, 9.605], [8.914, 4.851, 11.585], [0.892, 1.212, 9.103], [1.892, 6.64, 9.144], [5.107, 6.602, 10.972], [3.228, 2.762, 13.628], [6.396, 6.218, 6.718], [1.593, 7.702, 13.365], [6.425, 4.864, 7.655], [9.197, 1.808, 7.744], [6.857, 8.407, 17.338], [5.918, 7.503, 7.574], [6.14, 3.351, 7.078], [2.119, 2.193, 7.029], [5.834, 2.175, 8.148], [2.956, 2.805, 9.662], [3.899, 4.96, 6.001], [3.697, 5.863, 10.697], [10.445, 3.09, 5.77], [4.702, 3.563, 6.329], [2.999, 7.492, 14.292], [2.948, 0.732, 11.279], [1.099, 4.93, 11.036], [10.456, 3.131, 12.665], [5.046, 6.984, 12.566], [3.757, 2.073, 10.896], [3.768, 3.1, 12.133], [9.044, 0.729, 10.211], [7.493, 2.953, 6.196], [5.676, 5.336, 14.758], [8.312, 7.282, 10.958], [10.078, 8.866, 10.118], [2.135, 1.544, 13.579], [9.209, 6.753, 8.562], [0.376, 6.528, 6.744], [5.028, 0.92, 8.812], [8.783, 9.674, 12.397], [9.854, 1.72, 9.226], [5.696, 10.062, 8.312], [9.309, 6.097, 7.114], [1.32, 4.409, 7.725], [5.191, 5.079, 16.283], [7.901, 9.792, 23.778], [10.097, 5.946, 21.422], [2.647, 2.056, 25.543], [6.151, 3.427, 24.068], [1.129, 1.55, 20.282], [0.844, 4.726, 16.547], [4.403, 6.011, 25.171], [4.331, 7.586, 20.512], [2.651, 3.426, 24.07], [9.941, 0.53, 19.1], [9.65, 8.678, 24.071], [8.524, 9.568, 19.03], [6.153, 4.866, 25.594], [7.501, 9.552, 20.747], [0.793, 7.631, 21.275], [7.899, 7.266, 23.586], [0.903, 6.013, 25.171], [0.898, 7.265, 23.586], [9.65, 7.307, 25.544], [1.01, 6.219, 13.963], [4.435, 9.576, 21.107], [6.152, 10.116, 25.594], [0.972, 4.392, 21.243], [6.155, 8.743, 22.052], [2.21, 6.028, 21.476], [3.567, 1.455, 17.119], [2.648, 7.306, 25.546], [9.982, 0.532, 14.276], [2.65, 8.677, 24.072], [7.902, 6.012, 25.17], [4.395, 7.265, 23.587], [6.463, 2.821, 19.24], [0.901, 0.763, 25.168], [0.901, 9.79, 23.78], [1.338, 0.308, 21.819], [9.627, 7.878, 17.298], [3.862, 8.079, 17.838], [9.667, 3.009, 15.653], [0.897, 2.014, 23.584], [9.73, 3.322, 21.952], [5.336, 5.377, 19.752], [8.066, 2.532, 21.162], [10.206, 3.573, 17.848], [9.651, 10.116, 25.594], [4.394, 2.014, 23.585], [8.062, 6.478, 21.642], [0.902, 4.542, 23.781], [2.651, 10.115, 25.595], [2.405, 8.857, 21.991], [6.148, 2.057, 25.54], [2.809, 3.517, 21.947], [4.404, 5.969, 21.598], [2.654, 4.864, 25.596], [4.401, 0.763, 25.169], [9.648, 2.057, 25.54], [4.401, 4.541, 23.781], [6.148, 7.307, 25.542], [9.651, 3.428, 24.068], [3.234, 0.699, 21.851], [7.902, 0.764, 25.167], [4.4, 9.79, 23.781], [8.739, 0.654, 21.073], [6.189, 3.208, 21.957], [6.15, 8.678, 24.07], [4.512, 2.231, 21.411], [7.896, 2.017, 23.584], [7.374, 7.37, 20.026], [5.667, 7.532, 18.824], [9.652, 4.866, 25.594], [9.279, 8.33, 21.88], [7.902, 4.543, 23.778], [3.64, 2.482, 19.569], [3.206, 10.198, 19.504], [1.608, 7.329, 16.503], [4.593, 2.139, 14.327], [5.017, 9.826, 12.818], [0.844, 1.9, 17.853], [9.526, 2.293, 14.084], [9.294, 0.233, 17.115], [6.082, 5.765, 17.46], [8.491, 9.085, 16.995], [1.39, 9.919, 17.818], [8.276, 4.468, 17.821], [5.408, 3.458, 16.557], [6.377, 0.852, 16.412], [1.991, 5.572, 15.44], [4.192, 10.217, 15.371], [0.694, 4.341, 19.342], [5.802, 0.693, 21.193], [4.972, 1.708, 16.071], [6.226, 5.893, 22.205], [1.427, 7.44, 19.306], [2.492, 1.274, 18.794], [2.095, 8.277, 17.902], [6.857, 4.469, 18.943], [9.11, 2.365, 19.265], [0.459, 9.625, 20.512], [5.817, 9.398, 19.54], [7.9, 2.354, 13.687], [4.302, 9.026, 14.113], [7.875, 4.665, 20.441], [3.668, 5.523, 16.438], [5.713, 7.935, 14.75]]}, "run_times": ["melt and quench of 2 cells with the learned potential PET-MAD, 64 runs (175 atoms): 2,414 to 6,155 s each on 4 vCPUs (AMD EPYC, Intel Xeon).", "r²SCAN relaxation, 128 runs (175 atoms): 132 to 1,248 s each on 16 vCPUs (AMD EPYC, Intel Xeon).", "HSE06 single point, 4 runs (175 atoms): 655 to 1,782 s each on 16 vCPUs (AMD EPYC, Intel Xeon)."]}